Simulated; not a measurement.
{"material": "amorphous Sb₁₁Se₈₉", "nominal_atomic_percent": {"Sb": 11.0, "Se": 89.0}, "how_its_cells_were_made": "A learned potential (a NEP) made 4 melts of about 100 atoms. Molecular dynamics on the forces of r²SCAN+rVV10, by our DFT code at Γ and a low cutoff, cooled them from 1200 to 300 K at 14 K/ps, under 0.3 GPa. The same functional and build, without spin, then relaxed each glass's atoms and volume at 0 K. The load was chosen to bring six trial glasses near their measured densities when a learned potential cooled them. So fast a quench leaves more disorder than a real glass has, and keeps some of its melt's bonds. The composition may really crystallise or unmix.", "cell": "Number 4 of 4. One cell's values scatter about the glass's.", "atoms_in_the_cell": {"Sb": 10, "Se": 87}, "structure": {"method": "A quench on DFT's forces, last relaxed in r²SCAN+rVV10 by our DFT code.", "cubic_cell_side_angstrom": 14.35, "positions_angstrom": {"Sb": [[11.24, 10.35, 0.4], [3.86, 7.92, 8.99], [4.6, 1.89, 12.37], [1.99, 6.5, 13.13], [5.42, 4.75, 9.98], [13.56, 1.94, 0.37], [0.82, 0.43, 3.74], [14.05, 12.25, 6.22], [1.33, 9.03, 2.31], [9.54, 8.64, 9.39]], "Se": [[6.84, 13.65, 11.87], [0.64, 7.73, 11.29], [4.11, 6.76, 3.22], [5.15, 9.75, 5.15], [12.18, 11.21, 9.62], [11.48, 12.68, 6.72], [2.65, 12.53, 14.1], [7.51, 2.62, 3.98], [8.14, 10.11, 2.76], [3.46, 8.41, 14.26], [3.8, 11.06, 6.49], [12.73, 4.45, 0.39], [4.87, 6.87, 1.03], [6.41, 12.88, 6.16], [4.99, 12.32, 14.14], [13.42, 9.68, 3.62], [13.3, 10.99, 11.73], [12.11, 1.33, 8.17], [7.13, 3.8, 2.03], [8.9, 2.45, 12.23], [8.7, 4.77, 6.73], [10.23, 11.39, 5.18], [9.32, 14.13, 0.91], [10.22, 6.77, 13.27], [8.07, 7.01, 12.35], [3.3, 14.12, 4.15], [12.0, 7.78, 9.15], [10.79, 0.14, 2.67], [11.7, 8.69, 2.35], [2.03, 9.41, 6.13], [4.08, 3.34, 0.09], [13.17, 13.17, 12.54], [0.31, 13.78, 8.29], [14.34, 1.81, 10.86], [8.78, 8.25, 6.92], [9.04, 5.14, 1.63], [6.72, 4.1, 5.67], [10.86, 13.18, 10.0], [10.77, 13.2, 12.33], [3.67, 1.96, 5.01], [4.54, 5.7, 7.73], [13.84, 3.89, 9.92], [5.28, 1.46, 8.39], [6.64, 0.84, 6.62], [3.36, 3.17, 10.49], [11.23, 2.27, 11.89], [12.54, 6.47, 5.67], [2.12, 11.6, 10.44], [1.46, 6.91, 9.26], [1.04, 2.31, 12.9], [6.36, 11.0, 9.32], [7.44, 7.95, 3.41], [5.64, 14.29, 1.07], [9.24, 6.48, 3.56], [2.57, 13.38, 8.63], [1.27, 2.26, 1.9], [9.92, 1.3, 7.38], [8.41, 6.4, 10.09], [1.7, 4.74, 5.05], [9.03, 3.21, 8.44], [13.24, 2.84, 6.69], [0.25, 10.04, 7.53], [11.92, 4.47, 11.25], [14.24, 13.15, 1.89], [0.53, 6.68, 5.76], [7.64, 11.55, 11.21], [7.8, 1.11, 10.61], [10.62, 9.14, 5.79], [0.24, 9.67, 0.06], [11.09, 3.58, 3.63], [12.22, 12.57, 2.98], [11.93, 5.82, 7.86], [7.4, 13.5, 2.28], [3.74, 10.26, 11.25], [4.64, 6.89, 11.28], [8.62, 9.97, 0.48], [11.3, 8.75, 12.63], [12.5, 1.97, 4.63], [14.19, 7.31, 0.19], [12.76, 4.94, 2.68], [2.37, 5.1, 2.86], [3.14, 1.97, 7.24], [6.01, 3.96, 13.13], [7.82, 11.65, 7.54], [4.82, 10.65, 2.91], [2.58, 11.34, 2.88], [2.16, 13.54, 12.06]]}}, "density": {"method": "The volume that r²SCAN+rVV10 gave in our DFT code, after its own quench.", "known_error": "It wasn't checked against measurements of glasses with Sb or Te.", "g_per_cm3": 4.54}, "thermal_conductivity": {"method": "Calculated by the harmonic theory of Allen and Feldman, in r²SCAN+rVV10 without spin, by our plane-wave PAW DFT code. That relaxed the cell's atoms again at its volume, to 0.003 eV/Å, and found its force constants by perturbation theory, at 300 eV and Γ. They were interpolated to 4×4×4 wavevectors, with the long-ranged forces of the Born charges. A mode's diffusivity sums its couplings to the others by the heat flux, and we gave that sum's delta function a Gaussian's standard deviation of 0.33 meV, which is four spacings of the lower half of the modes. The modes have Bose–Einstein statistics, and the structure is frozen at every temperature. Anharmonicity, the long free paths of sound waves, any electrons' heat and a film's interfaces are left out.", "known_error": "It usually reads low, and it failed its check on changes. For about 35 chalcogenide glasses and films at room temperature, it gave a median of about 0.75 of the measured value, and 0.6 to 1.15 for eight in ten. Most bulk selenides read about 0.7, as did Ge₂Sb₂Te₅, the best-measured film, while one laboratory's films and two Te-rich glasses mostly read high. It followed the changes among bulk Ge–Ga–Se glasses, but among like tellurides it did worse than assuming none. Other temperatures are unchecked, and many such glasses soften or crystallise below 600 K. Those checks were on cells that learned potentials had cooled, and none has tested cells that DFT cooled.", "at_300_k_w_per_m_k": 0.135, "along_x_y_and_z_at_300_k_w_per_m_k": [0.134, 0.132, 0.139], "by_temperature_w_per_m_k": {"100 K": 0.126, "150 K": 0.131, "200 K": 0.133, "250 K": 0.134, "300 K": 0.135, "400 K": 0.136, "500 K": 0.136, "600 K": 0.136}}, "dielectric_response": {"method": "Perturbation theory in r²SCAN+rVV10 by our DFT code, on one shifted k-point, with the ions' part from the harmonic modes at Γ. One soft mode can dominate that part in a cell.", "known_error": "These weren't checked against measurements, and defect levels in a quenched cell's gap can inflate them. In 99 chalcogenide cells the electronic constant was a median 6% above that of a method in VASP, and the static one 9%.", "electronic_dielectric_constant": 8.43, "static_dielectric_constant": 11.2, "mean_born_charges_e": {"Sb": 2.43, "Se": -0.28}}, "run_times": ["r²SCAN+rVV10 relaxation, perturbation theory with a field and Allen–Feldman sums in our DFT code (97 atoms): 3,221 s on 16 vCPUs (Intel Xeon)."]}